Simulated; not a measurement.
{"material": "amorphous SiO₂/largely crystalline HfO₂ with an oxide layer of 50% Sm and 50% Te", "family": "dipole layers between amorphous silica and largely crystalline hafnia", "design": {"dopant": "Sm", "codopant": "Te", "share": 50}, "added_cations_1e14_per_cm2": {"Sm": 3.63, "Te": 3.63}, "method": "Learned potentials made this structure. NEP89 quenched the two films, and PET-MAD relaxed them, and then, with every mass set to 25 u, melted the middle of the stack at 5000 K, held it at 3200 K for 4.5 ps, cooled it to 1400 K in 9 ps and then to 100 K, and relaxed it. r²SCAN in our DFT code at 500 eV (PAW, Γ point, dipole correction) then relaxed it for up to 12 steps, towards 0.12 eV/Å. Atoms tagged 0 stayed where the potentials put them, and those tagged 2 moved as one body. The undoped stacks' and crystalline oxides' values were calculated beforehand in our DFT code, with the same PAW files. A threshold shift is the vacuum step of a blank, which is the same stack with a layer of HfO₂, less this stack's. The learned potential is poor for open 4f shells, so it melted Y in place of Sm, and only the DFT relaxation tells the two apart. There Sm is trivalent, with its 4f electrons held in the core, so their levels are left out of the gap.", "check_against_measurements": "This method missed its check: for six elements, differences between mean shifts were 0.32 V off, where 0.25 was allowed and predicting no change gives 0.44. That supports a large change's direction, and not its size. The other quantities are unchecked. No measured shift was compared for Sm. No measured shift was compared for Te.", "limits": "There is no silicon channel, gate metal or fixed charge, and the layer was put at the interface by hand. The potentials have no explicit long-range electrostatics. PET-MAD's energies favour large dipoles more than r²SCAN's do, so it probably exaggerates differences between layers. The slab's free faces can set its gap. The melt's height is fixed by an assumed volume for each oxide, which the added thickness mostly repeats.", "note": "This is one small glass. Its step scatters from glass to glass by 0.6 to 1.2 V, depending on the layer, so only the mean of many is a prediction. A state's shares are as our DFT code divides it among the atoms, and another division would give other shares.", "caution": "Some of these results are doubtful; see the notes after them.", "zero_of_the_shifts": "The blank only adds HfO₂ to HfO₂, which should shift nothing, yet its vacuum step lies 0.26 ± 0.05 V from that of the stack with no layer, for an unknown cause. So the zero of these shifts is unsure by about that much, and those from the blank were mostly more negative than the measured ones.", "threshold_shift_of_all_cells_V": {"mean": -0.492, "standard_error": 0.078, "cells": 128, "mean_from_the_stack_with_no_layer": -0.228}, "r2SCAN": {"vacuum_step_hafnia_less_silica_eV": -0.875, "slab_gap_eV": 2.275, "highest_filled_state_shares": {"O": 0.73, "Si": 0.01, "Hf": 0.05, "Sm": 0.0, "Te": 0.21}, "lowest_empty_state_shares": {"O": 0.44, "Si": 0.06, "Hf": 0.0, "Sm": 0.0, "Te": 0.49}, "threshold_shift_V": -0.041, "largest_force_left_eV_per_angstrom": 0.102, "dopants": {"Sm": {"effective_coordination_number": 4.87, "oxygen_bond_angstrom": 2.313, "share_of_its_oxygens_on_Si": 0.47, "share_of_its_oxygens_on_Hf": 0.53}, "Te": {"effective_coordination_number": 3.45, "oxygen_bond_angstrom": 1.941, "share_of_its_oxygens_on_Si": 0.29, "share_of_its_oxygens_on_Hf": 0.57}}, "Si_O_Si_bridges": 41, "oxygens_on_one_Si": 14, "O_O_bonds": 0}, "structure_from_the_learned_potentials": {"cell_angstrom": [10.5, 10.5, 30.0], "elements": "O O O O O O O O O O Si O O Si O Si O Si Si Si O O Si O Si Si O O O O O O O O O Si Si Si Si O O O O Si Si Si Si O O O O O O Si O Si Si Si O Si Si O O O Si O O O O O O O O O Hf O O Hf O O O O Hf Hf O Hf Hf O O O O O O O Hf Hf Hf O O O Hf O O O O Hf O O O O O Hf Hf O O O O Hf O O O Hf Hf O O Hf Hf O O O Hf O Hf O O Hf Hf O Hf O Hf O O O Sm O O O O O Sm Sm O O O Sm O O Te Te O O Te O O Te", "tags": "1111110101100110011011001100011111101000000011001010110101000101010000002122121222221111211211111221122111122212122222112121221122222111112122111111111111111111111111", "positions_angstrom": [[6.396, 0.088, 17.201], [2.353, 7.089, 12.218], [9.907, 10.174, 11.049], [1.573, 0.441, 9.778], [9.789, 4.142, 10.926], [1.194, 10.28, 18.832], [4.453, 9.65, 6.864], [9.217, 1.878, 12.418], [8.537, 1.467, 6.416], [9.238, 6.642, 10.962], [2.532, 5.861, 11.26], [7.376, 3.233, 5.103], [0.946, 4.693, 7.105], [3.632, 3.102, 12.237], [5.775, 0.062, 10.655], [6.876, 3.673, 9.026], [5.668, 2.308, 6.628], [5.169, 9.416, 11.646], [1.922, 1.961, 10.243], [7.638, 4.477, 6.144], [7.119, 4.674, 10.284], [6.99, 2.116, 9.498], [7.037, 1.801, 5.888], [3.736, 7.984, 8.923], [0.768, 0.816, 17.655], [0.058, 10.326, 9.585], [4.227, 7.091, 6.517], [0.634, 2.072, 6.696], [2.06, 8.692, 6.998], [0.643, 0.178, 13.403], [1.239, 5.73, 10.243], [2.807, 4.501, 12.122], [6.017, 9.484, 13.035], [1.006, 2.317, 11.524], [7.83, 5.058, 12.746], [10.15, 5.696, 7.128], [8.745, 6.486, 12.491], [1.544, 3.213, 7.434], [5.978, 0.838, 9.275], [6.539, 0.26, 5.511], [0.088, 8.867, 8.83], [5.784, 6.479, 8.493], [7.687, 3.846, 7.642], [4.573, 2.698, 7.754], [7.421, 8.969, 13.655], [4.807, 7.086, 9.667], [0.469, 8.68, 7.248], [9.09, 5.178, 6.003], [5.5, 7.966, 10.84], [5.279, 3.87, 8.668], [3.644, 9.615, 12.021], [10.352, 9.984, 6.472], [3.396, 2.26, 10.856], [9.745, 0.323, 12.545], [9.738, 0.863, 8.603], [10.228, 3.12, 12.108], [5.798, 6.813, 6.886], [10.122, 5.558, 10.148], [4.536, 1.378, 8.71], [9.944, 0.983, 7.002], [3.575, 8.362, 7.334], [7.653, 7.611, 12.771], [6.461, 5.6, 6.057], [0.708, 2.341, 18.337], [6.073, 9.755, 6.727], [0.168, 3.697, 13.577], [9.519, 5.755, 8.622], [6.605, 8.215, 6.575], [3.15, 3.108, 7.093], [6.627, 10.364, 8.143], [1.504, 2.949, 9.022], [10.481, 7.232, 6.731], [4.653, 1.351, 23.08], [8.134, 10.157, 19.142], [1.15, 8.072, 24.469], [1.148, 9.326, 22.886], [4.625, 1.888, 16.438], [6.399, 5.488, 23.369], [1.205, 3.846, 16.052], [1.153, 6.601, 23.082], [6.399, 4.113, 24.839], [8.146, 9.328, 22.887], [9.9, 5.49, 23.369], [4.652, 2.821, 24.471], [8.592, 10.031, 13.311], [3.382, 6.643, 19.373], [1.168, 9.564, 20.672], [6.287, 2.553, 20.558], [8.15, 6.604, 23.079], [6.951, 2.481, 18.095], [2.885, 0.049, 21.318], [1.153, 4.075, 22.889], [6.712, 6.638, 17.408], [7.9, 7.378, 20.078], [4.465, 3.857, 20.797], [3.251, 7.101, 16.09], [0.814, 3.637, 20.819], [2.902, 1.673, 24.897], [2.9, 4.114, 24.848], [9.948, 0.377, 16.842], [8.006, 3.694, 20.819], [9.895, 1.674, 24.896], [2.902, 6.925, 24.897], [6.429, 10.172, 21.138], [9.928, 10.471, 21.308], [9.689, 6.446, 19.386], [10.277, 8.044, 20.529], [6.4, 9.365, 24.845], [8.15, 1.356, 23.071], [4.65, 6.603, 23.078], [3.101, 5.45, 21.163], [9.898, 0.238, 23.37], [4.446, 9.346, 20.761], [6.399, 6.922, 24.896], [9.9, 6.924, 24.895], [4.656, 9.327, 22.884], [4.647, 4.076, 22.888], [2.9, 0.239, 23.369], [2.734, 2.943, 20.478], [0.811, 4.803, 19.083], [1.149, 1.351, 23.086], [6.498, 6.126, 19.342], [4.652, 8.072, 24.469], [9.608, 7.537, 17.823], [2.9, 9.365, 24.838], [8.15, 2.822, 24.465], [6.5, 0.833, 19.208], [8.191, 4.931, 19.241], [8.15, 4.08, 22.883], [6.405, 1.671, 24.894], [8.149, 8.073, 24.47], [9.898, 4.116, 24.841], [6.402, 0.236, 23.369], [4.637, 0.069, 19.186], [9.662, 2.613, 20.771], [0.088, 5.351, 14.96], [8.441, 9.168, 20.82], [6.394, 5.133, 21.244], [1.15, 2.824, 24.474], [2.67, 8.167, 20.464], [2.901, 5.486, 23.374], [9.895, 9.366, 24.842], [9.947, 5.207, 21.26], [4.744, 5.012, 19.154], [2.196, 8.857, 13.353], [1.517, 6.732, 15.172], [3.236, 2.334, 13.566], [7.479, 8.663, 15.212], [3.956, 5.885, 10.372], [3.305, 8.962, 15.232], [4.022, 10.254, 16.972], [8.485, 9.27, 17.066], [9.996, 6.485, 13.436], [5.142, 7.549, 20.0], [3.638, 8.086, 17.814], [1.487, 1.955, 14.646], [8.91, 5.342, 15.892], [2.578, 5.783, 17.629], [2.007, 3.807, 17.799], [6.83, 5.875, 15.669], [5.309, 3.45, 12.244], [6.227, 4.12, 16.094], [6.472, 2.131, 16.29], [2.015, 0.915, 16.553], [4.85, 6.282, 15.349], [6.128, 5.12, 11.861]]}, "structure_after_r2SCAN": {"cell_angstrom": [10.5, 10.5, 30.0], "elements": "O O O O O O O O O O Si O O Si O Si O Si Si Si O O Si O Si Si O O O O O O O O O Si Si Si Si O O O O Si Si Si Si O O O O O O Si O Si Si Si O Si Si O O O Si O O O O O O O O O Hf O O Hf O O O O Hf Hf O Hf Hf O O O O O O O Hf Hf Hf O O O Hf O O O O Hf O O O O O Hf Hf O O O O Hf O O O Hf Hf O O Hf Hf O O O Hf O Hf O O Hf Hf O Hf O Hf O O O Sm O O O O O Sm Sm O O O Sm O O Te Te O O Te O O Te", "tags": "1111110101100110011011001100011111101000000011001010110101000101010000002122121222221111211211111221122111122212122222112121221122222111112122111111111111111111111111", "positions_angstrom": [[6.673, 0.117, 17.1], [2.319, 7.011, 12.085], [9.851, 10.192, 11.02], [1.563, 0.439, 9.778], [9.794, 4.106, 10.838], [1.375, 10.278, 18.72], [4.453, 9.65, 6.864], [9.217, 1.929, 12.39], [8.537, 1.467, 6.416], [9.416, 6.648, 10.98], [2.572, 5.776, 11.169], [7.376, 3.233, 5.103], [0.946, 4.693, 7.105], [3.726, 3.073, 12.187], [5.752, 0.049, 10.648], [6.876, 3.673, 9.026], [5.668, 2.308, 6.628], [5.106, 9.404, 11.628], [1.936, 1.956, 10.239], [7.638, 4.477, 6.144], [7.134, 4.7, 10.26], [6.99, 2.116, 9.497], [7.037, 1.801, 5.888], [3.736, 7.984, 8.923], [0.994, 0.853, 17.572], [0.052, 10.327, 9.581], [4.227, 7.091, 6.517], [0.634, 2.072, 6.696], [2.06, 8.692, 6.998], [0.543, 0.153, 13.37], [1.303, 5.613, 10.128], [2.88, 4.458, 12.076], [5.94, 9.444, 13.029], [1.037, 2.32, 11.536], [7.923, 5.103, 12.677], [10.15, 5.696, 7.128], [8.811, 6.555, 12.47], [1.544, 3.213, 7.434], [5.978, 0.838, 9.275], [6.539, 0.26, 5.511], [0.088, 8.867, 8.83], [5.784, 6.479, 8.493], [7.687, 3.846, 7.642], [4.573, 2.698, 7.754], [7.381, 8.968, 13.571], [4.807, 7.083, 9.659], [0.469, 8.68, 7.248], [9.09, 5.178, 6.003], [5.488, 7.955, 10.833], [5.279, 3.87, 8.668], [3.574, 9.567, 11.973], [10.352, 9.984, 6.472], [3.424, 2.24, 10.814], [9.674, 0.352, 12.507], [9.738, 0.863, 8.603], [10.243, 3.146, 12.06], [5.798, 6.813, 6.886], [10.178, 5.526, 10.112], [4.536, 1.378, 8.71], [9.944, 0.983, 7.002], [3.575, 8.362, 7.334], [7.687, 7.678, 12.607], [6.461, 5.6, 6.057], [0.887, 2.365, 18.254], [6.073, 9.755, 6.727], [0.186, 3.811, 13.482], [9.519, 5.755, 8.622], [6.605, 8.215, 6.575], [3.15, 3.108, 7.093], [6.627, 10.364, 8.143], [1.504, 2.949, 9.022], [10.481, 7.232, 6.731], [4.887, 1.323, 22.963], [8.407, 10.194, 19.04], [1.385, 8.044, 24.353], [1.382, 9.298, 22.77], [4.925, 1.92, 16.235], [6.634, 5.459, 23.252], [1.319, 3.9, 15.974], [1.387, 6.572, 22.965], [6.633, 4.085, 24.723], [8.381, 9.3, 22.77], [10.134, 5.461, 23.253], [4.886, 2.792, 24.354], [8.462, 10.128, 13.244], [3.61, 6.621, 19.256], [1.4, 9.536, 20.564], [6.531, 2.55, 20.458], [8.384, 6.575, 22.962], [7.158, 2.506, 17.99], [3.117, 0.022, 21.197], [1.388, 4.047, 22.773], [6.907, 6.645, 17.287], [8.135, 7.411, 19.876], [4.705, 3.835, 20.68], [3.434, 7.081, 15.983], [1.06, 3.633, 20.707], [3.136, 1.645, 24.78], [3.134, 4.086, 24.731], [10.231, 0.44, 16.647], [8.256, 3.695, 20.708], [10.13, 1.646, 24.78], [3.136, 6.896, 24.78], [6.671, 10.157, 21.018], [10.164, 10.452, 21.195], [9.928, 6.433, 19.263], [10.498, 8.036, 20.402], [6.634, 9.336, 24.728], [8.385, 1.328, 22.954], [4.885, 6.575, 22.961], [3.327, 5.422, 21.054], [10.132, 0.21, 23.253], [4.684, 9.329, 20.646], [6.633, 6.894, 24.78], [10.134, 6.896, 24.779], [4.89, 9.299, 22.768], [4.882, 4.047, 22.772], [3.134, 0.21, 23.253], [2.978, 2.927, 20.357], [1.048, 4.81, 18.974], [1.384, 1.323, 22.97], [6.728, 6.12, 19.23], [4.886, 8.044, 24.352], [9.948, 7.466, 17.663], [3.135, 9.337, 24.722], [8.384, 2.794, 24.349], [6.746, 0.833, 19.088], [8.424, 4.932, 19.127], [8.384, 4.052, 22.767], [6.639, 1.643, 24.777], [8.384, 8.044, 24.354], [10.133, 4.088, 24.724], [6.637, 0.207, 23.252], [4.892, 0.049, 19.08], [9.908, 2.615, 20.675], [0.201, 5.395, 14.902], [8.672, 9.168, 20.704], [6.639, 5.135, 21.126], [1.384, 2.796, 24.357], [2.896, 8.153, 20.323], [3.135, 5.458, 23.257], [10.129, 9.337, 24.725], [10.175, 5.193, 21.142], [4.975, 4.996, 19.044], [2.056, 8.729, 13.36], [1.675, 6.763, 15.045], [3.35, 2.299, 13.51], [7.521, 8.595, 15.108], [4.004, 5.834, 10.32], [3.42, 8.918, 15.135], [4.278, 10.258, 16.817], [8.743, 9.253, 16.925], [9.988, 6.668, 13.511], [5.366, 7.531, 19.891], [3.886, 8.024, 17.698], [1.51, 1.934, 14.569], [9.045, 5.295, 15.845], [2.805, 5.739, 17.502], [2.199, 3.81, 17.674], [7.009, 5.89, 15.557], [5.395, 3.453, 12.169], [6.408, 4.148, 16.001], [6.748, 2.202, 16.173], [2.266, 1.0, 16.51], [5.034, 6.275, 15.226], [6.191, 5.139, 11.857]]}, "notes_on_the_results": {"known_limit": "Where our DFT code holds a lanthanide's 4f shell in the core, it uses pslibrary's PAW files with an added f projector. That projector was set by agreement with VASP, so a repeat in VASP isn't wholly independent. "}, "run_times": ["melt and quench of 2 cells with the learned potential PET-MAD, 64 runs (166 atoms): 2,149 to 7,914 s each on 4 vCPUs (AMD EPYC, Intel Xeon).", "r²SCAN relaxation in our DFT code, 128 runs (166 atoms): 129 to 959 s each on 16 vCPUs (AMD EPYC, Intel Xeon).", "HSE06 single point in our DFT code, 4 runs (166 atoms): 522 to 1,186 s each on 16 vCPUs (AMD EPYC, Intel Xeon)."]}